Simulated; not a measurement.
{"formula": "Sr3CdPtO6", "space_group": "R-3c", "property": "band gap under pressure", "method": {"name": "r²SCAN, from cells of slightly less and more volume with the shape and atoms relaxed, at 0 K", "program": "dft", "known_error": "In our tests of r²SCAN on nine mostly stiff crystals without moments, the gap's dE/d ln V was on average 1.0 eV from the measured one and its dE/dP 7 meV per GPa, though a soft crystal's error per GPa can be many times that."}, "notes": ["The slopes leave out spin–orbit coupling, which can change them.", "The remaining notes are on the crystal's structure and ground state.", "In our tests on compounds of Rh, Ir, Pd, Pt or Au with oxygen or a halogen, the gap in r²SCAN was typically 30 to 50% narrower than HSE06's, which may itself be too wide."], "structure": {"cell": {"a": 9.637, "c": 11.674}, "sites": [["Sr", "18e", 0.3636, 0, 0.25], ["Cd", "6a", 0, 0, 0.25], ["Pt", "6b", 0, 0, 0], ["O", "36f", 0.0222, 0.1787, 0.3942]], "relaxed_in": "r²SCAN", "starting_structure": "a measured one from the Crystallography Open Database"}, "values": {"gap_slope_with_pressure_meV_per_GPa": 39.9, "gap_slope_with_log_volume_eV": -4.6, "least_direct_gap_slope_with_log_volume_eV": -4.79, "hydrostatic_bulk_modulus_GPa": 115}, "ground_state": {"method": "r²SCAN", "program": "dft", "energy_above_hull_meV_per_atom": 0, "band_gap_eV": 2.68, "band_gap_with_spin_orbit_eV": 2.6, "magnetic_order": "none"}, "notes_on_the_results": {"notes": ["With 2% less and more volume (steps of 0.02 in ln V), and the shape and atoms relaxed, the pressure changes by +2.41 and −2.20 GPa, which is a bulk modulus of 115 GPa. Each 1% of volume changes a by 0.37% and c by 0.26%.", "The r²SCAN gap changes by +92 meV when squeezed and by −92 meV when stretched, so dE/d ln V is −4.60 eV and dE/dP is 39.9 meV per GPa.", "The least direct gap changes by +93 meV when squeezed and by −99 meV when stretched, so its dE/d ln V is −4.79 eV and its dE/dP is 41.6 meV per GPa."]}, "run_times": {"this_property": ["r²SCAN relaxation in a fixed cell, 5 runs (22 atoms, 128 k-points): from 10 s (1 step) to 17 s (4 steps) on 16 vCPUs (AMD EPYC), summing to 68 s.", "r²SCAN single point with band energies, 3 runs (22 atoms, 32 k-points, bands at 24 k-points): 20 to 21 s each on 4 vCPUs (AMD EPYC), summing to 61 s.", "Together these used 22 vCPU-minutes."]}}